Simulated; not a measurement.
{"formula": "MgCd3Se4", "space_group": "P-43m", "property": "vacancy", "of": {"defect": "Cd vacancy", "charge": 0}, "method": {"name": "r²SCAN+rVV10 supercell, relaxed in a fixed cell", "program": "dft", "known_error": "In 25 pure metals the vacancy's energy was 0.3 eV from the measured one on average and up to 1.1 eV off, and five vacancies other than O's in compounds with a gap were 0.2 to 1.1 eV too low; no alloy or metallic compound was checked, and of magnetic compounds only two oxides, whose O vacancies were 0.3 and 0.9 eV too high."}, "notes": ["It is in a supercell of 64 atoms that repeats every 12.1 Å.", "In the compound the chemical potential of Cd is at most its element's, and wherever it is lower, the vacancy costs less by as much.", "Only the neutral defect was calculated, though in a crystal with a gap a charged one may cost less.", "The remaining notes are on the crystal's structure and ground state.", "The gap in r²SCAN+rVV10 is typically 20 to 30% too narrow, by our tests."], "caution": "Some of these results are doubtful; see the notes after them.", "structure": {"cell": {"a": 6.057}, "sites": [["Mg", "1a", 0, 0, 0], ["Cd", "3c", 0, 0.5, 0.5], ["Se", "4e", 0.2446, 0.2446, 0.2446]], "relaxed_in": "r²SCAN+rVV10", "starting_structure": "a calculated one from the Open Quantum Materials Database"}, "values": {"formation_energy_with_its_atom_put_in_its_element_eV": 4.01, "element_as": "hcp Cd (space group P6_3/mmc)", "change_of_net_moment_muB": 0.0}, "ground_state": {"method": "r²SCAN+rVV10", "program": "dft", "energy_above_hull_meV_per_atom": 8, "magnetic_order": "none"}, "notes_on_the_results": {"notes": ["With no atom moved, it would take 4.33 eV in a run without spin, and perhaps far less with spin.", "Relaxing moves the nearest atoms: 4 Se by 0.20 to 0.66 Å inwards. The only distance that shortens by 0.4 Å or more, to under 3.6 Å, is Se–Se, from 4.28 to 2.42 Å.", "The crystal's gap in r²SCAN+rVV10 is 1.55 eV, and the vacancy leaves no level deep in it, and no free electrons or holes. Its filled levels lie up to about 0.1 eV above the valence band.", "A learned potential (PET-OMat) gave DFT its first guess, and found no other low minimum by pushing the atoms around this vacancy. Two further starting structures for DFT had a new bond between two of the vacancy's anions. One of those gave the lowest form. Also relaxed: the same site from its first guess, 0.10 eV higher (its largest move is Se's 0.22 Å); the same site from a starting structure with bonded anions, 0.18 eV higher (its largest move is Se's 0.99 Å and its shortest new contact is Se–Se at 2.41 Å)."]}, "run_times": {"this_property": ["The learned potential PET-OMat, relaxations of a supercell with a vacancy (63 atoms, 1 defect position): 32 s on 16 vCPUs (AMD EPYC).", "r²SCAN+rVV10 relaxation in a fixed cell, 5 runs (4 k-points): from 28 s (63 atoms, 4 steps) to 55 s (63 atoms, 8 steps) on 16 vCPUs (AMD EPYC), summing to 3.5 min.", "r²SCAN+rVV10 single point, 11 runs (63 atoms): from 32 s (4 k-points, spin-polarised) to 1.9 min (3×3×3 k-mesh, spin-polarised) on 16 vCPUs (AMD EPYC), summing to 9.8 min.", "r²SCAN+rVV10 single point, 2 runs: 13 s (8 atoms, 6×6×6 k-mesh) and 51 s (63 atoms, 4 k-points) on 4 vCPUs (AMD EPYC).", "r²SCAN+rVV10 single point (8 atoms, 32 k-points): 6 s on 4 vCPUs (Intel Xeon 6975P-C).", "Together these used 3.8 vCPU-hours.", "Its runs, timed or not, include those on the perfect crystal, but not any shared ones behind its element's energy."]}}